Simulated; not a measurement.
{"formula": "SrLu2O4", "space_group": "Cmcm", "property": "Seebeck coefficient against doping and temperature", "of": {"carriers": "electrons"}, "method": {"name": "Boltzmann equation at a constant relaxation time, on r²SCAN's bands with spin–orbit coupling", "program": "The DFT code and BoltzTraP2 26.3.1", "known_error": "In our only tests with gaps over 1 eV in r²SCAN, on three oxides and TiCoSb, whose gaps reach 2.2 eV, it fell short of all 14 measured coefficients, typically by a third. Our checks add no k-points between the lines that a note describes, so a value can occasionally be off by several times what they show, above all where many bands cross near an edge, as in a supercell."}, "notes": ["Each mass is that of one parabolic band with as many electrons and the same conductivity or Seebeck coefficient.", "The values without an axis are for grains of all orientations side by side.", "While one sign of carrier conducts, the coefficient depends on how the relaxation time changes with energy, and not on its length. The second set of values has scattering in proportion to the density of states, which in doped crystals missed measurements by more, nearly always falling short, and sometimes had the wrong sign.", "The highest power factor is sought among the dopings of 10¹⁷ to 10²¹ per cm³ that give the coefficient the carriers' own sign, and leave the Fermi level within 0.5 eV of the gap.", "Doping only moves the Fermi level in the static crystal's bands, which is crude at 10²¹ per cm³. Phonon drag and polarons are left out, and whether the crystal can be so doped or so heated isn't calculated.", "The remaining notes are on the crystal's structure and ground state.", "The gap in r²SCAN is typically 20 to 30% too narrow, by our tests."], "caution": "The crystal's structure or ground state is in some doubt; see the notes after the results.", "structure": {"cell": {"a": 3.295, "b": 10.907, "c": 10.968}, "sites": [["Sr", "4c", 0, 0.113, 0.25], ["Lu", "8f", 0, 0.3667, 0.0721], ["O", "4a", 0, 0, 0], ["O", "4c", 0, 0.4487, 0.25], ["O", "8f", 0, 0.2639, 0.6077]], "relaxed_in": "r²SCAN", "starting_structure": "a calculated one from the Materials Project"}, "values": {"net_doping_per_cm3": [1e+18, 1e+19, 1e+20, 1e+21], "seebeck_coefficient_microvolt_per_K": {"300 K": [-448, -254, -93, -22], "600 K": [-538, -342, -159, -44], "900 K": [-592, -394, -204, -64]}, "seebeck_coefficient_with_scattering_by_density_of_states_microvolt_per_K": {"300 K": [-403, -212, -64, -8], "600 K": [-492, -296, -120, -18], "900 K": [-543, -346, -160, -31]}, "seebeck_coefficient_by_axis_microvolt_per_K": {"a": {"300 K": [-448, -254, -93, -24], "600 K": [-538, -342, -159, -48], "900 K": [-593, -395, -206, -70]}, "b": {"300 K": [-448, -254, -92, -22], "600 K": [-538, -341, -158, -44], "900 K": [-591, -393, -204, -64]}, "c": {"300 K": [-447, -254, -93, -15], "600 K": [-538, -342, -159, -28], "900 K": [-589, -392, -201, -41]}}, "conductivity_over_relaxation_time_1e18_per_ohm_m_s": {"300 K": [0.044, 0.44, 4.3, 38], "600 K": [0.043, 0.43, 4.3, 38], "900 K": [0.042, 0.42, 4.2, 37]}, "conductivity_over_relaxation_time_by_axis_1e18_per_ohm_m_s": {"a": {"300 K": [0.068, 0.68, 6.7, 62], "600 K": [0.067, 0.67, 6.6, 61], "900 K": [0.066, 0.66, 6.5, 61]}, "b": {"300 K": [0.041, 0.41, 4.1, 36], "600 K": [0.041, 0.4, 4.0, 35], "900 K": [0.04, 0.4, 3.9, 35]}, "c": {"300 K": [0.022, 0.22, 2.2, 18], "600 K": [0.022, 0.22, 2.2, 17], "900 K": [0.022, 0.22, 2.1, 16]}}, "fermi_level_above_the_conduction_band_bottom_eV": {"300 K": [-0.07, 0.0, 0.1, 0.48], "600 K": [-0.19, -0.07, 0.08, 0.47], "900 K": [-0.34, -0.16, 0.05, 0.46]}, "conductivity_mass_in_electron_masses": {"300 K": [0.64, 0.64, 0.65, 0.74], "600 K": [0.65, 0.65, 0.66, 0.74], "900 K": [0.66, 0.67, 0.67, 0.76]}, "seebeck_mass_in_electron_masses": {"300 K": [0.7, 0.7, 0.71, 0.73], "600 K": [0.71, 0.71, 0.71, 0.73], "900 K": [0.71, 0.71, 0.72, 0.73]}, "highest_power_factor_over_relaxation_time_1e10_W_per_m_K2_s": {"300 K": 3.9, "600 K": 11, "900 K": 20}, "doping_at_that_power_factor_per_cm3": {"300 K": 5e+19, "600 K": 2e+20, "900 K": 3e+20}, "seebeck_coefficient_at_that_power_factor_microvolt_per_K": {"300 K": -128, "600 K": -130, "900 K": -136}, "gap_of_these_bands_eV": 3.32}, "ground_state": {"method": "r²SCAN", "program": "dft", "energy_above_hull_meV_per_atom": 33, "magnetic_order": "none"}, "notes_on_the_results": {"notes": ["The bands have a gap of 3.32 eV, against a gap of 3.45 eV without spin–orbit coupling.", "Within 0.3 eV of their bottom, the conduction bands have minima at the zone-boundary point k = (0, 1, 0) (one valley). Here k is in the reciprocal axes of the conventional cell. Valleys with a barrier of under 15 meV between them count as one. Where two bands cross, the interpolation can make the crossing look like a valley.", "The sums count the calculated bands' states within 1.2 eV of the band edges, with BoltzTraP2's limit on the Fermi function's argument (fd._FD_XMAX) set to 60. For the second set, our script finds the mean squared velocity at each energy in bins of 0.005 meV, on up to eight randomly shifted k-meshes.", "BoltzTraP2 interpolated the bands from 738 k-points that symmetry leaves distinct, and misses further points near the edges by about 1 meV. The crystal's lattice planes lie up to 11.0 Å apart, so each k-point near a band edge was put on a line of 16 across the zone, at right angles to those planes. As a check, the sums were repeated with lines of half as many, and with a Fourier series that is smoother from one line to the next, each time with other random shifts. That changes the given tables of Seebeck coefficients and conductivities by 4% or less, with a coefficient's size taken as at least 86 μV/K and at most 500.", "The remaining notes are on the crystal's structure and ground state.", "The crystal lies 33 meV per atom above another structure of this formula, one from the Materials Project in space group Pnma."]}, "run_times": {"this_property": ["r²SCAN+SOC single point with band energies, 3 runs (14 atoms, 81 k-points): from 19 s (bands at 38 k-points) to 36 s (bands at 103 k-points) on 16 vCPUs (AMD EPYC), summing to 82 s.", "r²SCAN+SOC single point with band energies, 3 runs (14 atoms, 81 k-points): from 1.8 min (bands at 197 k-points) to 2.2 min (bands at 198 k-points) on 16 vCPUs (Intel Xeon), summing to 5.7 min.", "BoltzTraP2, band interpolation and Boltzmann transport, 3 runs (14 atoms, 18 bands): from 22 s (400 irreducible k-points) to 30 s (738 irreducible k-points) on 4 vCPUs (AMD EPYC), summing to 79 s.", "BoltzTraP2, band interpolation and search for valleys (14 atoms, 18 bands, 151 irreducible k-points): 3 s on 4 vCPUs (AMD EPYC).", "Together these used 2.0 vCPU-hours."]}}